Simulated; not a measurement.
{"formula": "PdP2O6", "space_group": "Pmna", "property": "vacancy", "of": {"defect": "O vacancy", "site": ["O", "8i", 0.1135, 0.2642, 0.8287], "charge": 0}, "method": {"name": "r²SCAN supercell, relaxed in a fixed cell", "program": "dft", "known_error": "In 25 pure metals the vacancy's energy was 0.3 eV from the measured one on average and up to 1.1 eV off, and O's in twelve oxides 0.8 eV and up to 1.9; no alloy or metallic compound was checked, and of magnetic compounds only two oxides, whose O vacancies were 0.3 and 0.9 eV too high."}, "notes": ["It is in a supercell of 108 atoms that repeats every 10.1 Å.", "In the compound the chemical potential of O is at most its element's, and wherever it is lower, the vacancy costs less by as much.", "Only the neutral defect was calculated, though in a crystal with a gap a charged one may cost less.", "An element's sites are numbered in the order in which the structure lists them.", "The remaining notes are on the crystal's structure and ground state.", "In our tests on compounds of Rh, Ir, Pd, Pt or Au with oxygen or a halogen, the gap in r²SCAN was typically 30 to 50% narrower than HSE06's, which may itself be too wide."], "structure": {"cell": {"a": 12.493, "b": 4.583, "c": 4.271}, "sites": [["Pd", "2a", 0, 0, 0], ["P", "4f", 0.1722, 0.5, 0], ["O", "4g", 0.25, 0.3523, 0.25], ["O", "8i", 0.1135, 0.2642, 0.8287]], "relaxed_in": "r²SCAN", "starting_structure": "a measured one from the Crystallography Open Database"}, "values": {"formation_energy_with_its_atom_put_in_its_element_eV": 3.01, "the_same_with_no_atom_moved_eV": 4.47, "element_as": "O₂ molecules", "change_of_net_moment_muB": 0.0}, "ground_state": {"method": "r²SCAN", "program": "dft", "energy_above_hull_meV_per_atom": 0, "magnetic_order": "none"}, "notes_on_the_results": {"notes": ["Of the sites that DFT relaxed, the cheapest is O2.", "Relaxing moves the nearest atom, P, by 0.17 Å inwards. The distances that shorten by 0.4 Å or more, to under 3.6 Å, are 1 P–Pd from 3.14 to 2.24 Å, 2 O–Pd from 3.70 to 3.14 Å, 1 O–Pd from 4.44 to 3.39 Å, 1 O–P from 3.65 to 3.10 Å, 1 O–P from 3.80 to 3.17 Å and 1 O–O from 3.85 to 3.35 Å. One further O atom moves by 0.6 Å.", "The crystal's gap in r²SCAN is 2.21 eV, and the vacancy leaves no level deep in it, and no free electrons or holes. Its filled levels lie in the valence band or near it, so any electrons that it frees lie that low, which doesn't rule out a deep donor.", "A learned potential (PET-OMat) gave DFT its first guess, and found no other low minimum by pushing the atoms around this vacancy. From the undistorted crystal, DFT reached the same energy. A further site was relaxed only with that potential, which puts O1 higher, though it can misrank them."]}, "run_times": {"this_property": ["The learned potential PET-OMat, relaxations of a supercell with a vacancy (107 atoms, 2 defect positions): 90 s on 16 vCPUs (AMD EPYC).", "r²SCAN relaxation in a fixed cell, 3 runs (6 k-points): from 69 s (107 atoms, 7 steps) to 1.8 min (108 atoms, 7 steps) on 16 vCPUs (Intel Xeon), summing to 4.4 min.", "r²SCAN single point, 7 runs: from 10 s (18 atoms, 96 k-points) to 1.9 min (107 atoms, 6 k-points, spin-polarised) on 16 vCPUs (Intel Xeon), summing to 7.3 min.", "r²SCAN single point (18 atoms, 36 k-points): 14 s on 4 vCPUs (Intel Xeon).", "Together these used 3.6 vCPU-hours.", "Its runs, timed or not, include those on the perfect crystal, but not any shared ones behind its element's energy."]}}